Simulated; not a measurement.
{"formula": "ReB2", "space_group": "P6_3/mmc", "property": "the elastic constants, and the bulk, shear and Young's moduli", "method": {"name": "small strains, starting from the crystal as relaxed in revTPSS", "program": "VASP 6.6.1", "run_in": "revTPSS", "as_run": ["VASP strained the relaxed crystal, in revTPSS."], "in_general": "The cell is strained slightly along each independent direction, its atoms are relaxed, and the elastic constants are read from the stresses, in the ground state's own method and magnetic order. The moduli are Hill's means for a dense polycrystal at 0 K. They say how a perfect crystal gives at first, and nothing of when it yields or breaks. Our DFT code, VASP or ABINIT gives the forces and stresses, and our own scripts fit the constants to them. Outside our DFT code they also relax the atoms, and they correct VASP's stress for its cutoff."}, "notes": ["VASP strained the relaxed crystal, in revTPSS."], "values": {"bulk_modulus_in_GPa": 361, "shear_modulus_in_GPa": 289, "Young's_modulus_in_GPa": 684}, "structure": {"cell": {"a": 2.883, "c": 7.468}, "sites": [["Re", "2c", "1/3", "2/3", 0.25], ["B", "4f", "1/3", "2/3", 0.5479]], "relaxed_in": "revTPSS", "starting_structure": "a measured one from the Crystallography Open Database"}, "notes_on_the_results": {"notes": ["Elastic constants in GPa (atoms relaxed under strains of about 2%, x along a and y in the plane of a and b): C₁₁ = 673, C₁₂ = 178, C₁₃ = 132, C₃₃ = 1070, C₄₄ = 284.", "A polycrystal, by Hill's mean: bulk modulus 361 GPa, shear modulus 289 GPa, Young's modulus 684 GPa, Poisson's ratio 0.18."]}, "run_times": {"this_calculation": ["The learned potential PET-OMat, finite-difference Hessian to precondition DFT's relaxation, 4 runs (6 atoms): 11 to 12 s each on 4 vCPUs (AMD EPYC), summing to 47 s.", "VASP, revTPSS relaxation in a fixed cell for the elastic constants, 2 runs (6 atoms, 4,761 k-points): 66 s (2 steps) and 2.3 min (3 steps) on 16 vCPUs.", "VASP, revTPSS relaxation in a fixed cell for the elastic constants, 2 runs (6 atoms, 4,761 k-points, 3 steps): 5.7 to 6.4 min each on 32 vCPUs (Intel Xeon).", "Together these used 7.4 vCPU-hours."]}}